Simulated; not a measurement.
{"formula": "Ti8GaGe2", "space_group": "C2/m", "property": "magnetic moments under pressure", "method": {"name": "r²SCAN, from cells of slightly less and more volume with the shape and atoms relaxed, at 0 K", "program": "dft", "known_error": "In our tests of r²SCAN on three strongly magnetic metals, the net moment's fall with pressure was within 12% of the measured one in two of them, but three times too small in YFe₂, and in 29 crystals whose d ln m/d ln V was 1 or more, another meta-GGA found no magnetic order in half, and typically differed by a factor of two in the rest."}, "notes": ["The remaining notes are on the crystal's structure and ground state.", "r²SCAN can give a metal moments that are too large, or that the real one lacks, and can choose the wrong order."], "structure": {"cell": {"a": 14.525, "b": 4.006, "c": 6.839, "beta": 114.15}, "sites": [["Ti", "4i", 0.0885, 0, 0.4509], ["Ti", "4i", 0.1763, 0, 0.9166], ["Ti", "4i", 0.3401, 0, 0.7618], ["Ti", "4i", 0.4605, 0, 0.2404], ["Ga", "2a", 0, 0, 0], ["Ge", "4i", 0.2955, 0, 0.3334]], "relaxed_in": "r²SCAN", "starting_structure": "a calculated one from the Alexandria database"}, "values": {"log_moment_slope_with_log_volume": 3.28, "hydrostatic_bulk_modulus_GPa": 108}, "ground_state": {"method": "r²SCAN", "program": "dft", "energy_above_hull_meV_per_atom": 76, "magnetic_order": "antiferromagnetic"}, "notes_on_the_results": {"notes": ["With 2% less and more volume (steps of 0.02 in ln V), and the shape and atoms relaxed, in the same magnetic order, the pressure changes by +2.24 and −2.08 GPa, which is a bulk modulus of 108 GPa. Each 1% of volume changes a by 0.67%, b by 0.02% and c by 0.35%, and the angles too.", "The integral of the spin density's size, which is 0.52 μB per atom, changes by −6.88% when squeezed and by +6.23% when stretched, so d ln m/d ln V is 3.28."]}, "run_times": {"this_property": ["r²SCAN relaxation in a fixed cell, 9 runs (22 atoms, 288 k-points, spin-polarised): from 3.1 min (3 steps) to 7.7 min (5 steps) on 16 vCPUs (Intel Xeon), summing to 45 min."]}}